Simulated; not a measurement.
{"formula": "RbCrSnS4", "space_group": "Pm", "property": "magnetic ground state among collinear orders", "method": {"name": "r²SCAN+rVV10", "program": "dft", "known_error": "On insulators without a U in our tests, it told rightly whether a magnet has a net moment or is an antiferromagnet in 124 of 135, missed measured ordered moments by 0.4 μB on average, and gave an order to 9 of 22 that really have none. Its competing phases and elements may have used any of our builds. Put on one zero, their energies agreed within 0.13 meV per atom in nine of ten, but about one magnetic run in fifty ended in another state."}, "notes": ["The moments are spins alone, and a site's is that within a sphere whose radius is about 0.4 of its atom's shortest bond.", "A label such as S1 counts that element's sites, in the structure's order.", "The values with spin–orbit coupling rest on a further run, with no atom moved and the spins started along c. All the others leave it out.", "Without a U, the gap in r²SCAN+rVV10 of a compound with moments on an open d shell can be several times too narrow."], "caution": "Some of these results are doubtful; see the notes after them.", "structure": {"cell": {"a": 6.194, "b": 3.654, "c": 8.118, "beta": 105.44}, "sites": [["Rb", "1a", 0, 0, 0], ["Cr", "1a", 0.1372, 0, 0.5061], ["Sn", "1b", 0.6375, 0.5, 0.5032], ["S", "1a", 0.521, 0, 0.6849], ["S", "1a", 0.754, 0, 0.3231], ["S", "1b", 0.0449, 0.5, 0.6749], ["S", "1b", 0.2303, 0.5, 0.3363]], "relaxed_in": "r²SCAN+rVV10", "starting_structure": "a calculated one, made by putting other elements into a structure from the Materials Project or the Crystallography Open Database and relaxing it with the learned potential PET-OMat"}, "values": {"magnetic_order": "antiferromagnetic", "kind_of_order_is_decided_in_this_method": true, "net_moment_μB_per_formula_unit": 0.0, "site_moments_μB": {"Cr": [2.76, -2.76], "S1": [0.04, -0.04], "S2": [0.04, -0.04], "S3": [0.06, -0.06], "S4": [0.07, -0.07]}, "with_spin_orbit": {"sizes_of_spin_moments_μB": {"Cr": 2.76}}, "without_it_on_the_same_k_points": {"sizes_of_spin_moments_μB": {"Cr": 2.76}}, "list_of_orders": [{"order": "the ground state's order (spins opposed in none of the Cr–Cr pairs at 3.65 Å, all at 6.19 Å and half at 8.12 Å)", "energy_meV_per_magnetic_atom": -22}, {"order": "spins opposed in none of the Cr–Cr pairs at 3.65 Å, all at 6.19 Å and none at 8.12 Å", "energy_meV_per_magnetic_atom": -22}, {"order": "spins opposed in none of the Cr–Cr pairs at 3.65 Å, all at 6.19 Å and all at 8.12 Å", "energy_meV_per_magnetic_atom": -21}, {"order": "spins opposed in half of the Cr–Cr pairs at 3.65 Å, all at 6.19 Å and none at 8.12 Å", "energy_meV_per_magnetic_atom": -5.9}, {"order": "parallel spins", "energy_meV_per_magnetic_atom": 0}, {"order": "spins opposed in all of the Cr–Cr pairs at 3.65 Å, all at 6.19 Å and none at 8.12 Å", "energy_meV_per_magnetic_atom": 15.5}]}, "ground_state": {"method": "r²SCAN+rVV10", "program": "dft", "energy_above_hull_meV_per_atom": 0}, "notes_on_the_results": {"notes": ["By their coarse meshes of k-points, the list's energies can be several meV off.", "Spins are parallel out to 3.65 Å, and opposed in all of the Cr–Cr pairs at 6.19 Å and in all at 7.19 Å.", "This is the lowest state found from 12 collinear starts. The list's distances and energies, per Cr, are from rougher runs with fewer k-points, on the structure relaxed from parallel spins. With the full k-points, and relaxed only where that promised a gain, this state lies 21 meV per Cr below parallel spins. Relaxing this order promised next to no gain, so its structure is the one to which the parallel start relaxed. The list leaves out further states, from 0.0 up."]}}